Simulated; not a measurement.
{"formula": "Sr2Au6ZnSi", "space_group": "R-3m", "property": "Bader charges", "method": {"name": "r²SCAN, with Bader's analysis of the density", "program": "our DFT code", "known_error": "In our tests on over 100 crystals, our DFT code's and VASP's mean charges of an element differed by 0.01 e in the median, and by about 0.3 e at most, in perchlorates, where our DFT code's match a calculation with all the electrons."}, "notes": ["A Bader charge is not an oxidation state: in a salt it's usually smaller, and in an alloy it also counts how the atoms share the space.", "Our own script averages the atoms' charges, and gives any maximum of the density on a bond between two like atoms of a non-metal or metalloid to those atoms.", "Electrons between the atoms, as in an electride, count as an atom's unless the density has a maximum there.", "The values leave out spin–orbit coupling."], "structure": {"cell": {"a": 6.701, "c": 17.511}, "sites": [["Sr", "6c", 0, 0, 0.2833], ["Au", "18h", 0.1429, 0.8571, 0.1097], ["Zn", "3a", 0, 0, 0], ["Si", "3b", 0, 0, 0.5]], "relaxed_in": "r²SCAN", "starting_structure": "a calculated one from the Alexandria database"}, "values": {"mean_charges_e": {"Sr": 1.5, "Au": -0.79, "Zn": 0.46, "Si": 1.27}, "mean_basin_volumes_Å3": {"Sr": 20.7, "Au": 27.0, "Zn": 13.1, "Si": 10.3}}, "ground_state": {"method": "r²SCAN", "program": "our DFT code", "energy_above_hull_meV_per_atom": 84, "magnetic_order": "none"}, "notes_on_the_results": {"notes": ["The remaining notes are on the crystal's structure and ground state.", "The crystal's relaxation began in space group C2/m with 10 atoms in the primitive cell, and ended within 0.03 Å of the higher symmetry of space group R-3m."]}, "run_times": {"this_property": ["Our DFT code, r²SCAN single point with Bader charges (10 atoms, 384 k-points): 22 s on 16 vCPUs (Intel Xeon)."]}}